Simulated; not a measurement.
{"formula": "Zn2TiO4", "space_group": "Imma", "property": "refractive index and optical absorption", "method": {"name": "r²SCAN by independent particles, moved to HSE06's gap, without excitons, local fields, phonons or spin–orbit coupling", "program": "dft", "known_error": "In our tests on 54 crystals with direct gaps over 1.2 eV, it missed the refractive index measured below the gap by 3% on average, while Abbe numbers were about a quarter too high, and absorption near the edge was often only half the measured."}, "notes": ["The onsets share the error of HSE06's gap. In our tests on 25 oxides of early transition metals to which it gave 2 to 4 eV, HSE06 missed the measured gap, mostly an edge of absorption, by 0.4 eV on average, and was usually too wide.", "Coordinates of k are in the reciprocal axes of the conventional cell.", "The remaining notes are on the crystal's structure and ground state.", "The gap in r²SCAN is typically 20 to 30% too narrow, by our tests."], "caution": "The crystal's structure or ground state is in some doubt; see the notes after the results.", "structure": {"cell": {"a": 5.883, "b": 5.96, "c": 8.612}, "sites": [["Zn", "4c", 0.25, 0.25, 0.25], ["Zn", "4e", 0, 0.25, 0.6388], ["Ti", "4a", 0, 0, 0], ["O", "8h", 0, 0.0131, 0.2255], ["O", "8i", 0.2246, 0.25, 0.997]], "relaxed_in": "r²SCAN", "starting_structure": "a calculated one from the Materials Project"}, "values": {"refractive_index_at_long_wavelengths": 2.13, "electronic_permittivity": 4.53, "refractive_index_at_589_nm": 2.2, "refractive_index_at_589_nm_by_polarisation": {"along a": 2.12, "along b": 2.2, "along c": 2.28}, "birefringence_at_long_wavelengths": 0.134, "birefringence_at_589_nm": 0.159, "abbe_number": 21, "onset_of_direct_absorption_at_1_per_μm_eV": 3.87, "onset_above_band_gap_eV": 0.71, "onset_of_direct_absorption_at_10_per_μm_eV": 4.22, "direct_absorption_at_589_nm_per_μm": 0, "efficiency_of_an_ideal_solar_cell_0.5_μm_thick_by_direct_absorption_percent": 0.2}, "measured": ["Measured on Zn2TiO4 (Fd-3m): refractive index 2.17 (at 589 nm)."], "ground_state": {"method": "r²SCAN", "program": "dft", "energy_above_hull_meV_per_atom": 31, "magnetic_order": "none"}, "notes_on_the_results": {"notes": ["Every transition is moved up by 1.32 eV, which makes the least direct gap 3.40 eV, as in HSE06. The band gap in HSE06 is 3.16 eV, and without phonons nothing is absorbed between the two.", "The transition across r²SCAN's least direct gap, at the zone-boundary point k = (0, 0, 1), is forbidden or nearly so: its Kane energy 2|p|²/m is under 0.01 eV. The first transition at that point whose mean Kane energy is 1 eV or more lies 1.19 eV higher.", "Direct absorption that is under 1 per μm, but can still matter in a thick piece, begins at the least direct gap of 3.40 eV.", "Some polarisation reaches 1 per μm at 3.79 eV, and at 4.07 eV all of them do, a spread of 0.28 eV. By axis, it is first reached at 3.79 eV along a, 4.07 eV along b and 4.02 eV along c.", "Up to 10 eV, the mean ε₂, smoothed, has peaks of 4.6 at 5.0 eV, 4.2 at 5.6 eV, 4.5 at 6.9 eV and 5.7 at 9.2 eV.", "Sunlight (AM1.5G) offers 1.2 mA/cm² above the band gap of 3.16 eV, of which a film 500 nm thick on a mirror, with no reflection at its front, absorbs 0.1 by direct transitions. With only the radiative loss of a perfect absorber with that gap, a film's efficiency would be 0.2%.", "The remaining notes are on the crystal's structure and ground state.", "Another structure of this formula, a measured one (COD 1544334) in space group P4_322, lies 19 meV per atom below the crystal."]}, "run_times": {"this_property": ["HSE06 single point (14 atoms, 4×4×4 k-mesh): 14 s on 16 vCPUs (AMD EPYC).", "r²SCAN single point with independent-particle optics, 2 runs (14 atoms, 5×5×5 k-mesh): 12 s (1 k-point for the optics, 30 empty bands) and 2.2 min (47 empty bands) on 4 vCPUs (AMD EPYC).", "Together these used 13 vCPU-minutes."]}}